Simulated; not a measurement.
{"title": "SnH₂* → Sn* + H₂(g), bridging neighbouring atoms of two dimers in one row (Ge and Ge) on Ge(001)-2×1", "sort": "elimination from an adsorbed fragment", "process": "epitaxy on Ge from the vapour, or its doping, pretreatment or contamination", "equation": "SnH₂* → Sn* + H₂(g)", "surface": "Ge(001)-2×1: rows of dimers, eight to a cell. It is clean but for the reacting site. The site is neighbouring atoms of two dimers in one row (Ge and Ge), which the group bridges. In the equation, * marks a group on the surface.", "series": [{"series": "elimination from an adsorbed fragment, as the reaction changes (crystal: Ge; face: (001)-2×1; cover of the other sites: none; bridging neighbouring atoms of two dimers in one row (Ge and Ge))", "what_changes": "the reaction", "here": "SnH₂* → Sn* + H₂(g)"}, {"series": "elimination from an adsorbed fragment, as the crystal changes (reaction: SnH₂* → Sn* + H₂(g); face: (001)-2×1; cover of the other sites: none; site: neighbouring atoms of two dimers in one row, bridged)", "what_changes": "the crystal", "here": "Ge, bridging neighbouring atoms of two dimers in one row (Ge and Ge)"}, {"series": "elimination from an adsorbed fragment, as the site changes (reaction: SnH₂* → Sn* + H₂(g); crystal: Ge; face: (001)-2×1; cover of the other sites: none)", "what_changes": "the site", "here": "bridging neighbouring atoms of two dimers in one row (Ge and Ge)"}, {"series": "elimination from an adsorbed fragment, as the cover of the other sites changes (reaction: SnH₂* → Sn* + H₂(g); crystal: Ge; face: (001)-2×1; bridging neighbouring atoms of two dimers in one row (Ge and Ge))", "what_changes": "the cover of the other sites", "here": "none"}], "method": {"slab": "The slab has 7 atomic layers, and was built at the bulk's r²SCAN+rVV10 lattice constants. Its lowest two layers are held, as is the underside's ending of H. The top's reconstruction and cover were chosen, and weren't tested against others. For this record DFT relaxed all but the 64 held atoms of the slab's 147 (SnGe₁₁₂H₃₄), in a periodic cell of 16.00 by 16.00 Å at 90° (2.56 nm²) that is 25 Å high.", "dft": "Plane-wave PAW DFT in our DFT code, with a cutoff of 510 eV (around which the plane waves fade out), the single k-point (0.25, 0.25), Gaussian smearing of 0.02 eV and a dipole correction. Each gas is one molecule in a box, at the same cutoff. Structures were converged on r²SCAN+rVV10's own forces, to 0.03 eV/Å unless a doubt says otherwise, by our optimiser, in which a learned potential only chooses the next point. Each energy is then a single point with a search for lower electronic states, magnetic ones included. The values in HSE06-D3(BJ), rev-vdW-DF2 and RPBE are such single points on r²SCAN+rVV10's structures, and not those methods' own minima or saddles. RPBE has no dispersion term, so can put a state that dispersion binds, as it does a large adsorbed molecule, far too high.", "search": "Paths were searched with the potential PET-MAD (PET-MAD-S 1.6, learned from r²SCAN without spin), with D3(BJ) added. From 2 choices of reacting atoms it relaxed 138 poses with the bonds half made, tried to climb from 22 of them to saddles, and drove the bonds from 10 other starts, and found 12 paths, repeats included. 3 of the lowest paths were then tried in DFT. The record gives one that runs downhill from the gas if there is one, and otherwise the lowest, preferring those without side reactions. Each saddle has a negative curvature in DFT, and was followed down on both sides. A lower path, or another reaction altogether, may exist. For the product, DFT also began from a like step's form, with this step's elements put in and relaxed on a learned potential.", "zero_point_terms": "They are harmonic, from the vibrations of 5 atoms at and around the reacting bonds, with all the others held. Each is for r²SCAN+rVV10's own states, and needn't suit a method whose value is between others.", "warnings": "The optimiser's points go through the program's interface for dynamics, which can warn of a trajectory's energy whenever the search jumps to an unrelated structure. A real change of electronic state at a given structure shows against its single point, and is then listed as a doubt."}, "known_errors": ["This sort of step hasn't been checked against measurements. Where 17 of our saddles' energies from the gas were set against experiments, mostly for small molecules on silicon and metals, r²SCAN+rVV10 was off by 0.38 eV on average (70% of their mean size), and too low in 16. On the same structures the error was 0.30 eV (55%) in rev-vdW-DF2, 0.28 eV (51%) in RPBE.", "In 94 random steps of this kind, a second search with two to four times the tries found a path more than 0.1 eV lower, or one with no barrier, in 6, where barriers averaged 1.0 eV. Six slower ones hadn't ended, and neither search can find a mechanism that wasn't among its routes.", "On our structures, mostly of non-metals, VASP's single points repeated 133 of r²SCAN+rVV10's barriers to 0.008 eV on average (1% of their mean size), and 159 reaction energies to 0.012 eV (1%). A finer k-mesh moved such values by under 0.01 eV on average (under 1%), and by 0.17 eV at most.", "Energies are electronic ones, extrapolated to no smearing, with no zero-point, thermal or entropy terms and no spin–orbit coupling. They hold for this slab and coverage, and the slab's size wasn't varied for this case."], "doubts": ["Some of these results are doubtful; see the notes after them."], "reacting_bonds": {"site_and_mechanism": "the group's H leaves with one of its own H atoms", "bonds_to_form": ["H147–H146"], "bonds_to_break": ["Sn145–H147", "Sn145–H146"]}, "outcome": "One saddle was found on the path.", "values": [{"quantity": "barrier", "definition": "The energy of the saddle less that of the surface before the step. The path itself starts 0.07 eV above the latter, and no barrier between those two was calculated.", "eV": {"r²SCAN+rVV10": 0.89, "HSE06-D3(BJ)": 0.94, "rev-vdW-DF2": 0.74, "RPBE": 0.8}, "agreement": "The slab's 3 methods with dispersion span 0.20 eV, or 22% of r²SCAN+rVV10's value.", "zero_point_term_to_add_eV": {"r²SCAN+rVV10": -0.06}}, {"quantity": "reverse barrier", "definition": "The energy of the saddle less that of the path's end.", "eV": {"r²SCAN+rVV10": 0.81, "HSE06-D3(BJ)": 0.73, "rev-vdW-DF2": 0.88, "RPBE": 0.9}, "agreement": "The slab's 3 methods with dispersion span 0.15 eV, or 19% of r²SCAN+rVV10's value.", "zero_point_term_to_add_eV": {"r²SCAN+rVV10": -0.04}}, {"quantity": "reaction energy", "definition": "The energy of the products apart less that of the surface before the step. It's negative where the step releases energy. The surface after was relaxed from this path's end, and may not be in its lowest form.", "eV": {"r²SCAN+rVV10": 0.15, "HSE06-D3(BJ)": 0.31, "rev-vdW-DF2": -0.08, "RPBE": -0.14}, "agreement": "The slab's 3 methods with dispersion disagree on the sign, and span 0.39 eV, or 260% of r²SCAN+rVV10's value. RPBE, without dispersion, has the opposite sign to r²SCAN+rVV10.", "zero_point_term_to_add_eV": {"r²SCAN+rVV10": -0.08}}, {"quantity": "reaction energy to the lowest product found", "definition": "The same equation's energy, to the lowest product found, which DFT relaxed from a form that this or a like step had reached. This case's series take this value. In it Sn145 is bonded to Ge11, Ge15 and Ge27.", "eV": {"r²SCAN+rVV10": 0.0, "HSE06-D3(BJ)": 0.0, "rev-vdW-DF2": -0.22, "RPBE": -0.23}, "agreement": "The slab's 3 methods with dispersion span 0.22 eV."}, {"quantity": "reaction energy before anything leaves", "definition": "The energy of the path's end less that of the surface before the step.", "eV": {"r²SCAN+rVV10": 0.08, "HSE06-D3(BJ)": 0.21, "rev-vdW-DF2": -0.15, "RPBE": -0.1}, "agreement": "The slab's 3 methods with dispersion disagree on the sign, and span 0.36 eV. RPBE, without dispersion, has the opposite sign to r²SCAN+rVV10.", "zero_point_term_to_add_eV": {"r²SCAN+rVV10": -0.02}}, {"quantity": "desorption energy of what leaves", "definition": "The energy of the products apart less that of the path's end. It includes the surface's relaxation afterwards, and no barrier to it was searched for.", "eV": {"r²SCAN+rVV10": 0.07, "HSE06-D3(BJ)": 0.1, "rev-vdW-DF2": 0.06, "RPBE": -0.05}, "agreement": "The slab's 3 methods with dispersion agree on the sign, and span 0.04 eV. RPBE, without dispersion, has the opposite sign to r²SCAN+rVV10.", "zero_point_term_to_add_eV": {"r²SCAN+rVV10": -0.05}}], "rate_constants": {"about": "log₁₀ of rates in s⁻¹ over one saddle at one site, by harmonic transition-state theory. Each takes its method's energies, and r²SCAN+rVV10's quantum vibrations of the atoms that the zero-point terms cover, with those under 50 cm⁻¹ raised to that. The spread is that of the methods with dispersion. It isn't the whole error, since tunnelling, other paths, anharmonic motion and the other atoms' entropy are left out. None is given where a barrier is too low for the theory, or from a molecule that the method binds by under 3kT. They haven't been checked against measurements, and aren't rates of growth or etching.", "tables": [{"of": "From the surface before the step over the saddle.", "rates": [{"celsius": 300, "log10_per_second": {"r²SCAN+rVV10": 5.7, "HSE06-D3(BJ)": 5.3, "rev-vdW-DF2": 7.0, "RPBE": 6.5}, "spread_in_decades": 1.7}, {"celsius": 400, "log10_per_second": {"r²SCAN+rVV10": 6.8, "HSE06-D3(BJ)": 6.4, "rev-vdW-DF2": 7.9, "RPBE": 7.5}, "spread_in_decades": 1.5}, {"celsius": 500, "log10_per_second": {"r²SCAN+rVV10": 7.6, "HSE06-D3(BJ)": 7.3, "rev-vdW-DF2": 8.6, "RPBE": 8.2}, "spread_in_decades": 1.3}]}]}, "states": {"about": "All of these are r²SCAN+rVV10's, unless a key names another method. An atom's number is its place in the cell, and a bonded neighbour is any atom within about 1.3 times the sum of the covalent radii, which at a saddle can be a mere contact. Energies count from the surface before the step, with any arriving gas far away. An imaginary wavenumber is from DFT's curvature along a direction that the optimiser's model gave, so its size is a lower limit. Stiff vibrations are the harmonic ones above 1300 cm⁻¹, of the atoms around the reacting bonds alone. Bader's charges are left out where their basins were doubtful, and on a slab with covalent bonds between like atoms, where their signs can mislead. Löwdin's are on another scale, and are too positive by the electrons that their orbitals miss, as their mean shows. A slab's gap and edges are those of the whole thin slab at its k-points, surface states and underside included, so they aren't the material's own. Those points omit Γ, so they can overstate even the slab's gap, and serve only to compare states. Where a molecule has no bound empty level, its LUMO is a state of its box. The dipole is the whole cell's, and is positive where its positive end is on top.", "in_order": [{"state": "the surface before the step", "is": "a minimum", "energy_eV": 0.0, "lengths_Å": {"H147–H146": 2.78, "Sn145–H147": 1.73, "Sn145–H146": 1.73}, "stiff_vibrations_per_cm": [1822, 1847], "bonded_neighbours_Å": {"Sn145": "H147 1.73, H146 1.73, Ge15 2.70, Ge11 2.73", "H146": "Sn145 1.73", "H147": "Sn145 1.73"}, "loewdin_charges_e": {"Sn145": 0.47, "H146": -0.1, "H147": -0.09, "mean of all atoms": 0.03}, "gap_eV": {"r²SCAN+rVV10": 0.73, "HSE06-D3(BJ)": 1.07}, "band_edges_from_the_vacuum_eV": {"r²SCAN+rVV10": {"highest_filled": -5.09, "lowest_empty": -4.36}, "HSE06-D3(BJ)": {"highest_filled": -5.19, "lowest_empty": -4.11}}, "dipole_e_Å": -0.05}, {"state": "the path's start", "is": "a minimum", "energy_eV": 0.07, "lengths_Å": {"H147–H146": 2.8, "Sn145–H147": 1.79, "Sn145–H146": 2.18}, "other_bonds_since_the_reactants": "Ge15–H146 formed, and Ge15–Sn145 parted"}, {"state": "the saddle", "is": "a saddle", "energy_eV": 0.89, "lengths_Å": {"H147–H146": 1.12, "Sn145–H147": 1.9, "Sn145–H146": 2.04}, "angles_deg": {"Sn145–H147–H146": 81, "Sn145–H146–H147": 67}, "imaginary_wavenumber_per_cm": 1113, "stiff_vibrations_per_cm": [1454], "bonded_neighbours_Å": {"Sn145": "H147 1.90, H146 2.04, Ge11 2.80, Ge15 3.04", "H146": "Ge15 1.90, Sn145 2.04", "H147": "Sn145 1.90"}, "loewdin_charges_e": {"Sn145": 0.32, "H146": 0.07, "H147": -0.04, "mean of all atoms": 0.03}, "gap_eV": {"r²SCAN+rVV10": 0.72, "HSE06-D3(BJ)": 1.06}, "dipole_e_Å": 0.13, "other_bonds_since_the_reactants": "Ge15–H146 formed"}, {"state": "the path's end", "is": "a minimum", "energy_eV": 0.08, "lengths_Å": {"H147–H146": 0.75, "Sn145–H147": 4.05, "Sn145–H146": 4.54}, "stiff_vibrations_per_cm": [4340], "bonded_neighbours_Å": {"Sn145": "Ge15 2.69, Ge16 2.70, Ge12 3.06, Ge11 3.15", "H146": "H147 0.75", "H147": "H146 0.75"}, "loewdin_charges_e": {"Sn145": 0.34, "H146": 0.03, "H147": 0.03, "mean of all atoms": 0.03}, "gap_eV": {"r²SCAN+rVV10": 0.63, "HSE06-D3(BJ)": 0.92}, "dipole_e_Å": 0.02, "other_bonds_since_the_reactants": "Ge12–Sn145 and Ge16–Sn145 formed"}, {"state": "the surface after the step", "is": "a minimum", "bonded_neighbours_Å": {"Sn145": "Ge15 2.69, Ge16 2.70, Ge12 3.05, Ge11 3.16"}, "loewdin_charges_e": {"Sn145": 0.34, "mean of all atoms": 0.03}, "gap_eV": {"r²SCAN+rVV10": 0.63, "HSE06-D3(BJ)": 0.92}, "band_edges_from_the_vacuum_eV": {"r²SCAN+rVV10": {"highest_filled": -4.93, "lowest_empty": -4.3}, "HSE06-D3(BJ)": {"highest_filled": -4.97, "lowest_empty": -4.05}}, "dipole_e_Å": 0.02, "other_bonds_since_the_reactants": "Ge12–Sn145 and Ge16–Sn145 formed"}, {"state": "the leaving gas", "is": "a molecule of H₂", "lengths_Å": {"H147–H146": 0.74}, "stiff_vibrations_per_cm": [4431], "bonded_neighbours_Å": {"H146": "H147 0.74", "H147": "H146 0.74"}, "loewdin_charges_e": {"H146": 0.04, "H147": 0.04, "mean of all atoms": 0.04}, "homo_lumo_gap_eV": {"r²SCAN+rVV10": 10.91, "HSE06-D3(BJ)": 11.49}}]}, "structures": {"about": "Positions in Å of the reacting groups and the atoms that hold them, with the vacuum along +z. The slab is periodic in its plane, so two bonded atoms may be printed a cell apart. The minima and saddles are r²SCAN+rVV10's.", "the path's start": "Ge11 8.70 8.07 15.42; Ge12 11.12 8.00 14.88; Ge15 8.84 11.94 15.24; Ge16 11.36 11.96 15.80; Sn145 7.76 9.64 17.49; H146 8.11 11.63 16.66; H147 6.20 9.58 16.62", "the saddle": "Ge11 8.67 8.15 15.40; Ge12 11.10 8.03 14.86; Ge15 8.80 11.87 15.31; Ge16 11.34 11.96 15.80; Sn145 8.22 9.90 17.54; H146 7.31 11.25 16.31; H147 6.59 10.54 16.80", "the path's end": "Ge11 8.49 8.03 15.66; Ge12 11.01 8.19 15.11; Ge15 8.68 11.87 15.34; Ge16 11.47 12.00 15.43; Sn145 10.09 10.35 17.06; H146 5.57 10.03 17.18; H147 6.13 9.54 17.13"}, "notes_on_the_results": {"doubts": ["A further relaxation, which began with an unpaired electron on each lone dangling bond, lowered the surface before the step by 0.15 eV in r²SCAN+rVV10, and the values use that form. The way to it wasn't calculated, and any other state with two such bonds may be too high by about as much.", "As relaxed, the path's start differs from the surface as it was built and described: it has gained 1 Ge–H bond."]}, "run_times": ["relaxations with the learned potential PET-MAD and D3(BJ) (147 atoms): 42 s on 8 vCPUs (AMD EPYC).", "r²SCAN+rVV10 relaxation in our DFT code, with the learned potential PET-MAD choosing the steps, 12 runs (145 to 149 atoms): 155 to 2,723 s each on 16 vCPUs (AMD EPYC, AMD EPYC 9755, Intel Xeon).", "r²SCAN+rVV10 single point in our DFT code, with a search for lower electronic states, 12 runs (145 to 147 atoms): 259 to 2,349 s each on 16 vCPUs (AMD EPYC, AMD EPYC 9755, Intel Xeon).", "search for the step's paths with the learned potential PET-MAD and D3(BJ) (147 atoms): 2,634 s on 16 vCPUs (AMD EPYC).", "r²SCAN+rVV10 search for saddles and their ends in our DFT code, with the learned potential PET-MAD choosing the steps (147 atoms): 2,481 s on 16 vCPUs (AMD EPYC).", "r²SCAN+rVV10 relaxation of a molecule in our DFT code, with the learned potential PET-MAD choosing the steps (2 atoms): 27 s on 8 vCPUs (Intel Xeon).", "r²SCAN+rVV10 single point of a molecule in our DFT code, with a search for lower electronic states (2 atoms): 33 s on 8 vCPUs (Intel Xeon).", "rev-vdW-DF2 single point in our DFT code, with a search for lower electronic states, 2 runs (145 to 147 atoms): 132 to 360 s each on 16 vCPUs (AMD EPYC, AMD EPYC 9755).", "RPBE single point in our DFT code, with a search for lower electronic states, 2 runs (145 to 147 atoms): 160 to 348 s each on 16 vCPUs (AMD EPYC, AMD EPYC 9755).", "HSE06-D3(BJ) single point in our DFT code, with a search for lower electronic states, 2 runs (145 to 147 atoms): 34 to 39 s each on one H100.", "rev-vdW-DF2 single point of a molecule in our DFT code, with a search for lower electronic states (2 atoms): 10 s on 8 vCPUs (AMD EPYC).", "RPBE single point of a molecule in our DFT code, with a search for lower electronic states (2 atoms): 6 s on 8 vCPUs (AMD EPYC).", "HSE06-D3(BJ) single point of a molecule in our DFT code, with a search for lower electronic states (2 atoms): 20 s on 8 vCPUs (AMD EPYC 9755).", "rev-vdW-DF2 single points on 3 structures in our DFT code, with a search for lower electronic states (147 atoms): 2,240 s on 16 vCPUs (Intel Xeon).", "RPBE single points on 3 structures in our DFT code, with a search for lower electronic states (147 atoms): 441 s on 16 vCPUs (AMD EPYC).", "HSE06-D3(BJ) single points on 3 structures in our DFT code, with a search for lower electronic states (147 atoms): 106 s on one H100.", "r²SCAN+rVV10 force constants by finite differences in our DFT code, 4 runs (145 to 147 atoms): 753 to 1,488 s each on 16 vCPUs (AMD EPYC, Intel Xeon).", "r²SCAN+rVV10 force constants by finite differences in our DFT code (2 atoms): 28 s on 8 vCPUs (AMD EPYC 9755)."]}